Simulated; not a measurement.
{"material": "Au(001) on BN(0001) (layered boron nitride structure)", "family": "metal films on covalent crystals", "design": {"metal": "Au(001)", "substrate": "hBN(0001)"}, "interface": "Au(001) on BN(0001) (layered boron nitride structure)", "metal_structure": "fcc", "model": "A clean film on a clean face, at 0 K. It is strained to a common cell with at least six of its atoms to a layer, and never to a smaller one or a multiple of that, even where the two lattices match, so it usually meets the face at many different sites. The work of adhesion is the work to part them, or twice the metal's surface energy if that is less. The contact angle follows from it by the Young–Dupré equation.", "method": "r²SCAN+rVV10 with PAW at 450 eV, in the DFT code. The learned potential PET-MAD searched for the face's reconstruction and the film's placing, and DFT relaxed the lowest that it found, with the ceramic's lower half held and the film's outer layers rigid. There is no dipole correction. Each material's crystal and surface energy, and an insulator's band edges, were calculated once beforehand, and aren't among this design's timed runs.", "check_against_measurements": {"summary": "This method failed its check. The work of adhesion was compared with published wetting, mostly read at second hand. Nearly all is of liquid drops, whose works were divided by 0.78, the median ratio of the liquids' measured tensions to the calculated surface energies. On 27 pairs, changes were 0.65 J/m² off, where 0.45 was allowed and predicting none gives 0.61, and the values were 0.7 J/m² too high on average, perhaps because the measured faces were oxidised. Changes of metal on one crystal were 0.44 off, against 0.70, and changes of crystal 0.92, against 0.36. The angle was not scored, and the height and the barrier are unchecked. Only six of the listed crystals were compared, and no film of Sb, Bi or a compound.", "properties": {}}, "work_of_adhesion_J_per_m2": 0.51, "work_to_part_J_per_m2": 0.51, "work_to_part_before_sides_relax_J_per_m2": 0.52, "work_to_part_by_PET_MAD_J_per_m2": 0.12, "given_back_as_sides_relax_J_per_m2": {"film": 0.0, "ceramic": 0.01}, "contact_angle_degrees": 129, "metal_surface_energy_J_per_m2": 1.39, "ceramic_surface_energy_mean_of_both_faces_J_per_m2": 0.2, "first_layer_above_highest_ceramic_atom_angstrom": 3.19, "first_layer_to_nearest_ceramic_atom": {"Au–B": {"least_angstrom": 3.22, "mean_angstrom": 3.35, "film_atoms": 7, "film_atoms_near_the_least": 7, "near_means_within_angstrom": 0.35}, "Au–N": {"least_angstrom": 3.2, "mean_angstrom": 3.34, "film_atoms": 7, "film_atoms_near_the_least": 7, "near_means_within_angstrom": 0.35}}, "in_the_top_angstrom_of_a_cell_of_the_bare_face": "1 N and 1 B", "area_angstrom2": 59.6, "film_principal_strains": [0.0563, -0.0417], "angle_as_laid_between_film_shortest_in_plane_bond_and_face_shortest_repeat_degrees": 5.8, "k_mesh": [4, 3, 1], "electron_barrier_with_HSE06_edges_eV": 3.54, "ceramic_HSE06_gap_on_its_mesh_eV": 5.73, "barrier_range_over_the_middle_atoms_eV": 0.09, "barrier_definition": "The bulk's HSE06 conduction edge, lined up on the electrostatic potential at the slab's middle atoms, less the slab's r²SCAN+rVV10 Fermi level. The range is the span of those atoms' line-ups. That span is between single sites of a thin, relaxed slab, and isn't the mean's error. In 173 test designs the innermost atoms alone moved the mean by at most about 0.25 eV.", "bulk_HSE06_and_r2SCAN_edges_seconds_on_16_CPUs": 17, "structure_relaxed_by_PET_MAD": {"cell_angstrom": [[-1.25, 6.497, 0.0], [-8.752, -2.166, 0.0], [0.0, 0.0, 30.979]], "elements": ["B", "B", "B", "B", "B", "B", "B", "B", "B", "B", "B", "N", "N", "N", "N", "N", "N", "N", "N", "N", "N", "N", "B", "B", "B", "B", "B", "B", "B", "B", "B", "B", "B", "N", "N", "N", "N", "N", "N", "N", "N", "N", "N", "N", "B", "B", "B", "B", "B", "B", "B", "B", "B", "B", "B", "N", "N", "N", "N", "N", "N", "N", "N", "N", "N", "N", "B", "B", "B", "B", "B", "B", "B", "B", "B", "B", "B", "N", "N", "N", "N", "N", "N", "N", "N", "N", "N", "N", "Au", "Au", "Au", "Au", "Au", "Au", "Au", "Au", "Au", "Au", "Au", "Au", "Au", "Au", "Au", "Au", "Au", "Au", "Au", "Au", "Au", "Au", "Au", "Au", "Au", "Au", "Au", "Au"], "positions_angstrom": [[-6.241, 0.726, 5.502], [-7.491, 2.892, 5.502], [-3.741, 0.726, 5.502], [-4.991, 2.892, 5.502], [-6.241, 5.057, 5.502], [-1.24, 0.726, 5.502], [-2.49, 2.892, 5.502], [-3.741, 5.057, 5.502], [-7.491, -1.439, 5.502], [-8.742, 0.726, 5.502], [-1.24, 5.057, 5.502], [-7.491, 1.448, 5.5], [-8.742, 3.614, 5.5], [-4.991, 1.448, 5.5], [-6.241, 3.614, 5.5], [-6.241, -0.718, 5.5], [-2.49, 1.448, 5.5], [-3.741, 3.614, 5.5], [-3.741, -0.718, 5.5], [-8.742, -0.718, 5.5], [-1.24, 3.614, 5.5], [-2.49, 5.779, 5.5], [-7.502, 1.444, 8.813], [-8.752, 3.609, 8.813], [-5.001, 1.444, 8.813], [-6.251, 3.609, 8.813], [-6.251, -0.722, 8.813], [-2.5, 1.444, 8.813], [-3.751, 3.609, 8.813], [-3.751, -0.722, 8.813], [-8.752, -0.722, 8.813], [-1.25, 3.609, 8.813], [-2.5, 5.775, 8.813], [-6.251, 0.722, 8.813], [-7.502, 2.887, 8.813], [-3.751, 0.722, 8.813], [-5.001, 2.887, 8.813], [-6.251, 5.053, 8.813], [-1.25, 0.722, 8.813], [-2.5, 2.887, 8.813], [-3.751, 5.053, 8.813], [-7.502, -1.444, 8.813], [-8.752, 0.722, 8.813], [-1.25, 5.053, 8.813], [-6.259, 0.723, 12.353], [-7.509, 2.888, 12.353], [-3.759, 0.723, 12.352], [-5.009, 2.888, 12.351], [-6.259, 5.054, 12.35], [-1.258, 0.723, 12.357], [-2.508, 2.888, 12.356], [-3.759, 5.054, 12.354], [-7.509, -1.443, 12.357], [-8.76, 0.723, 12.358], [-1.258, 5.054, 12.357], [-7.51, 1.445, 12.353], [-8.76, 3.61, 12.353], [-5.009, 1.445, 12.349], [-6.26, 3.61, 12.346], [-6.26, -0.721, 12.35], [-2.509, 1.445, 12.352], [-3.759, 3.61, 12.352], [-3.759, -0.721, 12.349], [-8.76, -0.721, 12.357], [-1.259, 3.61, 12.355], [-2.509, 5.776, 12.352], [-7.498, 1.442, 15.903], [-8.748, 3.608, 15.899], [-4.997, 1.444, 15.892], [-6.246, 3.609, 15.896], [-6.247, -0.723, 15.899], [-2.496, 1.443, 15.877], [-3.747, 3.608, 15.876], [-3.748, -0.722, 15.885], [-8.748, -0.723, 15.889], [-1.247, 3.608, 15.881], [-2.496, 5.774, 15.878], [-6.248, 0.722, 15.895], [-7.498, 2.886, 15.896], [-3.747, 0.722, 15.875], [-4.997, 2.888, 15.877], [-6.247, 5.053, 15.885], [-1.246, 0.722, 15.87], [-2.497, 2.888, 15.862], [-3.748, 5.053, 15.865], [-7.498, -1.445, 15.888], [-8.748, 0.72, 15.883], [-1.246, 5.052, 15.874], [-12.853, 6.294, 19.304], [-11.06, 3.812, 19.307], [-10.52, 7.828, 19.308], [-15.167, 4.732, 19.307], [-13.386, 2.264, 19.302], [-17.487, 3.187, 19.317], [-16.948, 7.2, 19.31], [-12.578, 8.296, 21.35], [-10.794, 5.819, 21.351], [-9.005, 3.34, 21.352], [-14.899, 6.748, 21.351], [-13.114, 4.274, 21.347], [-17.22, 5.196, 21.357], [-15.433, 2.721, 21.354], [-12.845, 6.282, 23.429], [-11.059, 3.807, 23.429], [-10.523, 7.829, 23.429], [-15.167, 4.735, 23.429], [-13.381, 2.26, 23.429], [-17.489, 3.188, 23.429], [-16.953, 7.21, 23.429], [-12.577, 8.293, 25.479], [-10.791, 5.818, 25.479], [-9.005, 3.343, 25.479], [-14.899, 6.746, 25.479], [-13.113, 4.271, 25.479], [-17.221, 5.199, 25.479], [-15.435, 2.724, 25.479]]}, "structure_relaxed_by_DFT": {"cell_angstrom": [[-1.25, 6.497, 0.0], [-8.752, -2.166, 0.0], [0.0, 0.0, 30.979]], "elements": ["B", "B", "B", "B", "B", "B", "B", "B", "B", "B", "B", "N", "N", "N", "N", "N", "N", "N", "N", "N", "N", "N", "B", "B", "B", "B", "B", "B", "B", "B", "B", "B", "B", "N", "N", "N", "N", "N", "N", "N", "N", "N", "N", "N", "B", "B", "B", "B", "B", "B", "B", "B", "B", "B", "B", "N", "N", "N", "N", "N", "N", "N", "N", "N", "N", "N", "B", "B", "B", "B", "B", "B", "B", "B", "B", "B", "B", "N", "N", "N", "N", "N", "N", "N", "N", "N", "N", "N", "Au", "Au", "Au", "Au", "Au", "Au", "Au", "Au", "Au", "Au", "Au", "Au", "Au", "Au", "Au", "Au", "Au", "Au", "Au", "Au", "Au", "Au", "Au", "Au", "Au", "Au", "Au", "Au"], "positions_angstrom": [[-6.241, 0.726, 5.502], [-7.491, 2.892, 5.502], [-3.741, 0.726, 5.502], [-4.991, 2.892, 5.502], [-6.241, 5.057, 5.502], [-1.24, 0.726, 5.502], [-2.49, 2.892, 5.502], [-3.741, 5.057, 5.502], [-7.491, -1.439, 5.502], [-8.742, 0.726, 5.502], [-1.24, 5.057, 5.502], [-7.491, 1.448, 5.5], [-8.742, 3.614, 5.5], [-4.991, 1.448, 5.5], [-6.241, 3.614, 5.5], [-6.241, -0.718, 5.5], [-2.49, 1.448, 5.5], [-3.741, 3.614, 5.5], [-3.741, -0.718, 5.5], [-8.742, -0.718, 5.5], [-1.24, 3.614, 5.5], [-2.49, 5.779, 5.5], [-7.502, 1.444, 8.813], [-8.752, 3.609, 8.813], [-5.001, 1.444, 8.813], [-6.251, 3.609, 8.813], [-6.251, -0.722, 8.813], [-2.5, 1.444, 8.813], [-3.751, 3.609, 8.813], [-3.751, -0.722, 8.813], [-8.752, -0.722, 8.813], [-1.25, 3.609, 8.813], [-2.5, 5.775, 8.813], [-6.251, 0.722, 8.813], [-7.502, 2.887, 8.813], [-3.751, 0.722, 8.813], [-5.001, 2.887, 8.813], [-6.251, 5.053, 8.813], [-1.25, 0.722, 8.813], [-2.5, 2.887, 8.813], [-3.751, 5.053, 8.813], [-7.502, -1.444, 8.813], [-8.752, 0.722, 8.813], [-1.25, 5.053, 8.813], [-6.252, 0.724, 12.212], [-7.502, 2.889, 12.213], [-3.752, 0.724, 12.211], [-5.002, 2.889, 12.211], [-6.252, 5.055, 12.211], [-1.251, 0.724, 12.214], [-2.502, 2.889, 12.213], [-3.752, 5.055, 12.212], [-7.502, -1.442, 12.214], [-8.753, 0.724, 12.215], [-1.251, 5.055, 12.215], [-7.502, 1.446, 12.215], [-8.753, 3.611, 12.216], [-5.002, 1.446, 12.211], [-6.252, 3.611, 12.212], [-6.252, -0.72, 12.213], [-2.502, 1.446, 12.213], [-3.752, 3.611, 12.212], [-3.752, -0.72, 12.211], [-8.753, -0.72, 12.216], [-1.251, 3.611, 12.216], [-2.502, 5.777, 12.215], [-7.504, 1.451, 15.568], [-8.756, 3.616, 15.573], [-5.004, 1.453, 15.549], [-6.253, 3.619, 15.554], [-6.253, -0.713, 15.563], [-2.504, 1.452, 15.559], [-3.755, 3.617, 15.55], [-3.755, -0.713, 15.548], [-8.757, -0.714, 15.573], [-1.255, 3.618, 15.569], [-2.504, 5.784, 15.565], [-6.255, 0.73, 15.552], [-7.505, 2.895, 15.566], [-3.754, 0.73, 15.545], [-5.004, 2.896, 15.537], [-6.255, 5.061, 15.54], [-1.254, 0.731, 15.557], [-2.505, 2.896, 15.553], [-3.755, 5.061, 15.548], [-7.505, -1.436, 15.579], [-8.755, 0.73, 15.57], [-1.253, 5.062, 15.562], [-12.845, 6.272, 18.771], [-11.061, 3.794, 18.773], [-10.522, 7.815, 18.77], [-15.166, 4.73, 18.77], [-13.388, 2.263, 18.766], [-17.486, 3.174, 18.762], [-16.954, 7.205, 18.758], [-12.575, 8.282, 20.774], [-10.784, 5.806, 20.773], [-9.001, 3.332, 20.772], [-14.9, 6.743, 20.77], [-13.111, 4.265, 20.777], [-17.217, 5.19, 20.768], [-15.435, 2.716, 20.773], [-12.841, 6.274, 22.803], [-11.054, 3.799, 22.803], [-10.519, 7.82, 22.803], [-15.162, 4.727, 22.803], [-13.376, 2.252, 22.803], [-17.484, 3.18, 22.803], [-16.949, 7.202, 22.803], [-12.573, 8.284, 24.853], [-10.787, 5.81, 24.853], [-9.0, 3.335, 24.853], [-14.895, 6.738, 24.853], [-13.108, 4.263, 24.853], [-17.216, 5.191, 24.853], [-15.43, 2.716, 24.853]]}, "notes_on_the_results": {"warnings": ["The ceramic itself would cleave for less than the work of adhesion, at 0.40 J/m²."]}, "run_times": ["search of a film's placings with PET-MAD (116 atoms): 89 s on 16 vCPUs (AMD EPYC).", "r²SCAN+rVV10 relaxation of a slab, 5 runs (28 to 116 atoms): 36 to 1,036 s each on 16 vCPUs (AMD EPYC, Intel Xeon).", "r²SCAN+rVV10 levels of a slab (116 atoms): 169 s on 16 vCPUs (Intel Xeon)."]}